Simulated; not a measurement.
{"formula": "Hg2SnCl6", "space_group": "C2/c", "property": "electric field gradients and quadrupole couplings", "method": {"name": "r²SCAN+rVV10", "program": "dft", "known_error": "These runs use's own PAW data, which differ from the ground state's."}, "notes": ["The gradients are for atoms at rest. Vzz is the tensor's principal value of largest size. A coupling is the size of eQVzz/h, for the isotope's tabulated quadrupole moment Q (Stone, IAEA, INDC(NDS)-0833, 2021). A site's number counts its element's sites in the structure's order.", "Spin–orbit coupling is left out, which can move the gradients at and beside Hg and Sn. In our tests it moved some heavy elements' by next to nothing, and Bi's in Bi₂Se₃ by over half.", "We haven't compared a gradient at Hg with measurement, so the known error doesn't cover it.", "The remaining notes are on the crystal's structure and ground state.", "The gap of a halide in r²SCAN+rVV10 is typically 25 to 35% too narrow, by our tests."], "caution": "Some of these results are doubtful; see the notes after them.", "values": {"sites": {"Hg": {"Vzz_1e21_V_per_m2": -57.0, "asymmetry": 0.13, "Vzz_axis": "towards a neighbouring Cl", "isotope": "201Hg", "quadrupole_coupling_size_MHz": 534, "highest_NQR_line_MHz": 267}, "Sn": {"Vzz_1e21_V_per_m2": -10.5, "asymmetry": 0.14}, "Cl1": {"Vzz_1e21_V_per_m2": -9.56, "asymmetry": 0.82, "isotope": "35Cl", "quadrupole_coupling_size_MHz": 18.9, "highest_NQR_line_MHz": 10.4}, "Cl2": {"Vzz_1e21_V_per_m2": 20.2, "asymmetry": 0.19, "isotope": "35Cl", "quadrupole_coupling_size_MHz": 39.8, "highest_NQR_line_MHz": 20.0}, "Cl3": {"Vzz_1e21_V_per_m2": 25.8, "asymmetry": 0.1, "isotope": "35Cl", "quadrupole_coupling_size_MHz": 51.0, "highest_NQR_line_MHz": 25.5}}}, "structure": {"cell": {"a": 14.41, "b": 13.166, "c": 6.464, "beta": 121.51}, "sites": [["Hg", "8f", 0.1392, 0.0883, 0.1471], ["Sn", "4e", 0, 0.4038, 0.25], ["Cl", "8f", 0.1252, 0.4547, 0.7424], ["Cl", "8f", 0.1138, 0.0873, 0.6252], ["Cl", "8f", 0.1622, 0.2606, 0.1597]], "relaxed_in": "r²SCAN+rVV10", "starting_structure": "a calculated one from the Alexandria database"}, "ground_state": {"method": "r²SCAN+rVV10", "program": "dft", "energy_above_hull_meV_per_atom": 58, "magnetic_order": "none"}, "notes_on_the_results": {"notes": ["Among the atoms of Hg, Vzz lies along 2 different directions.", "Where the asymmetry is near 1, Vzz's sign and axis say little."]}, "run_times": {"this_property": ["r²SCAN+rVV10 single point with electric field gradients (18 atoms, 81 k-points): 65 s on 4 vCPUs (Intel Xeon)."]}}